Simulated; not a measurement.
{"formula": "GaAs", "space_group": "F-43m", "property": "the optical frequencies, with the atoms that move in each", "method": {"name": "lattice dynamics at Γ, starting from the crystal as relaxed in PBEsol", "program": "our DFT code", "run_in": "PBEsol", "as_run": ["Our DFT code calculated the vibrations at Γ by perturbation theory in PBEsol, for the relaxed crystal."], "in_general": "The harmonic frequencies at the zone centre of the primitive cell are calculated in the ground state's own method and magnetic order, for a metal or an insulator. They leave out the longitudinal shift, anharmonicity and the rest of the zone, so they can't show that a crystal is stable. Against 15 or more crystals' measurements, r²SCAN's and HSE06's highest frequency was typically 2 or 3% off, more if soft. Our DFT code gives the force constants, or VASP the forces on displaced atoms, from which our own scripts take them. The scripts impose the crystal's symmetry and the acoustic sum rule, and find the modes."}, "notes": ["Our DFT code calculated the vibrations at Γ by perturbation theory in PBEsol, for the relaxed crystal."], "structure": {"cell": {"a": 5.658}, "sites": [["Ga", "4a", 0, 0, 0], ["As", "4c", 0.25, 0.25, 0.25]], "relaxed_in": "PBEsol", "starting_structure": "a measured one from the Crystallography Open Database"}, "values": {"lowest_optical_vibration_at_Γ_in_cm⁻¹": 263, "highest_vibration_at_Γ_without_the_longitudinal_shift_in_cm⁻¹": 263}, "notes_on_the_results": {"notes": ["Optical vibrations at Γ in cm⁻¹: 263 (×3). Its kinetic energy is 52% Ga and 48% As. In a polar crystal these are the transverse frequencies.", "Each element's frequency in cm⁻¹, if one of its atoms moved in every primitive cell, all in step, with the other atoms held, as a root mean square over sites and directions: Ga 189 and As 182. The root mean square of all the frequencies at Γ, with the three acoustic ones as zero, is 186 cm⁻¹."]}, "run_times": {"this_calculation": ["Our DFT code, PBEsol DFPT Γ-point phonons with their ground state (2 atoms, 9×9×9 k-mesh): 14 s on 4 vCPUs (Intel Xeon)."]}}